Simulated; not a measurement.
{"material": "amorphous SiO₂/largely crystalline HfO₂ with an oxide layer of 75% Dy and 25% Sm", "family": "dipole layers between amorphous silica and largely crystalline hafnia", "design": {"dopant": "Dy", "codopant": "Sm", "share": 25}, "added_cations_1e14_per_cm2": {"Dy": 5.44, "Sm": 1.81}, "method": "Learned potentials made this structure. NEP89 quenched the two films, and PET-MAD relaxed them, and then, with every mass set to 25 u, melted the middle of the stack at 5000 K, held it at 3200 K for 4.5 ps, cooled it to 1400 K in 9 ps and then to 100 K, and relaxed it. r²SCAN in our DFT code at 500 eV (PAW, Γ point, dipole correction) then relaxed it for up to 12 steps, towards 0.12 eV/Å. Atoms tagged 0 stayed where the potentials put them, and those tagged 2 moved as one body. The undoped stacks' and crystalline oxides' values were calculated beforehand in our DFT code, with the same PAW files. A threshold shift is the vacuum step of a blank, which is the same stack with a layer of HfO₂, less this stack's. The learned potential is poor for open 4f shells, so it melted Y in place of Dy, and only the DFT relaxation tells the two apart. There Dy is trivalent, with its 4f electrons held in the core, so their levels are left out of the gap. The learned potential is poor for open 4f shells, so it melted Y in place of Sm, and only the DFT relaxation tells the two apart. There Sm is trivalent, with its 4f electrons held in the core, so their levels are left out of the gap.", "check_against_measurements": "This method missed its check: for six elements, differences between mean shifts were 0.32 V off, where 0.25 was allowed and predicting no change gives 0.44. That supports a large change's direction, and not its size. The other quantities are unchecked. Measured with Dy alone, in other stacks: about −0.25 V from a 1 nm cap, of which an unknown share reached the interface (Van Elshocht et al., Journal of Vacuum Science and Technology B 27, 209, 2009). No measured shift was compared for Sm.", "limits": "There is no silicon channel, gate metal or fixed charge, and the layer was put at the interface by hand. The potentials have no explicit long-range electrostatics. PET-MAD's energies favour large dipoles more than r²SCAN's do, so it probably exaggerates differences between layers. The slab's free faces can set its gap. The melt's height is fixed by an assumed volume for each oxide, which the added thickness mostly repeats.", "note": "This is one small glass. Its step scatters from glass to glass by 0.6 to 1.2 V, depending on the layer, so only the mean of many is a prediction. A state's shares are as our DFT code divides it among the atoms, and another division would give other shares.", "caution": "Some of these results are doubtful; see the notes after them.", "zero_of_the_shifts": "The blank only adds HfO₂ to HfO₂, which should shift nothing, yet its vacuum step lies 0.26 ± 0.05 V from that of the stack with no layer, for an unknown cause. So the zero of these shifts is unsure by about that much, and those from the blank were mostly more negative than the measured ones.", "threshold_shift_of_all_cells_V": {"mean": -0.396, "standard_error": 0.062, "cells": 128, "mean_from_the_stack_with_no_layer": -0.131}, "r2SCAN": {"vacuum_step_hafnia_less_silica_eV": -0.086, "slab_gap_eV": 4.164, "highest_filled_state_shares": {"O": 0.95, "Si": 0.0, "Hf": 0.02, "Dy": 0.02, "Sm": 0.0}, "lowest_empty_state_shares": {"O": 0.67, "Si": 0.16, "Hf": 0.1, "Dy": 0.06, "Sm": 0.02}, "threshold_shift_V": -0.688, "largest_force_left_eV_per_angstrom": 0.085, "dopants": {"Dy": {"effective_coordination_number": 5.48, "oxygen_bond_angstrom": 2.273, "share_of_its_oxygens_on_Si": 0.28, "share_of_its_oxygens_on_Hf": 0.83}, "Sm": {"effective_coordination_number": 5.86, "oxygen_bond_angstrom": 2.341, "share_of_its_oxygens_on_Si": 0.17, "share_of_its_oxygens_on_Hf": 0.83}}, "Si_O_Si_bridges": 45, "oxygens_on_one_Si": 6, "O_O_bonds": 0}, "structure_from_the_learned_potentials": {"cell_angstrom": [10.5, 10.5, 29.0], "elements": "O O O O O O Si O O O O Si O Si O O O O O O Si Si O O O Si O O Si Si O O Si O O O Si Si O O O Si O Si O Si O O O O O Si Si Si O O Si Si O Si O Si O Si O O O Si O O O Si O O O Hf O O O Hf Hf Hf O O O Hf Hf O O O O O O O O O O O Hf O O Hf O Hf O Hf O O Hf Hf O O Hf O O Hf Hf Hf O O O O O Hf Hf Hf O O O O O O Hf O O O Hf Hf O O Hf Hf O O O O Dy Sm O O Dy O Dy Dy O O O Dy O O O O Sm Dy", "tags": "10001101011011010100010001101011110100110100101110011000110110110010001012112222121121221212222111111221211221212112211222212111121221121112221211111111111111111111", "positions_angstrom": [[10.47, 4.139, 12.876], [0.661, 9.747, 8.365], [6.392, 0.08, 6.1], [7.056, 6.276, 7.99], [1.18, 2.457, 11.201], [6.644, 4.474, 9.998], [3.548, 4.322, 8.612], [9.413, 1.42, 12.064], [1.014, 5.761, 5.742], [2.494, 8.596, 10.339], [6.949, 2.429, 11.584], [2.032, 4.522, 6.041], [3.831, 9.342, 12.69], [6.711, 9.556, 10.12], [0.21, 8.219, 6.247], [8.765, 2.314, 9.691], [8.786, 9.761, 7.09], [3.619, 5.381, 9.819], [6.623, 9.384, 8.514], [3.448, 2.837, 9.259], [7.683, 5.137, 8.921], [5.241, 10.188, 12.561], [4.848, 4.446, 7.642], [6.923, 8.059, 6.164], [3.56, 4.6, 5.389], [10.29, 6.1, 9.722], [4.968, 4.499, 11.989], [0.083, 6.417, 8.153], [1.725, 9.871, 9.612], [8.781, 2.547, 8.114], [7.1, 8.167, 10.92], [3.713, 6.854, 12.0], [2.887, 8.294, 11.889], [1.188, 0.724, 13.235], [0.452, 0.403, 5.987], [2.344, 4.685, 12.092], [10.4, 6.648, 6.543], [6.131, 1.59, 6.667], [0.562, 4.755, 10.196], [9.232, 8.732, 12.448], [1.228, 3.154, 5.592], [0.888, 3.979, 11.581], [7.602, 1.926, 7.227], [0.953, 1.858, 6.553], [0.154, 7.246, 10.805], [5.069, 4.354, 6.036], [8.716, 5.869, 9.925], [5.427, 10.181, 10.915], [7.306, 4.712, 12.793], [2.431, 1.623, 7.162], [10.278, 2.245, 7.607], [0.52, 1.125, 11.88], [8.223, 1.569, 11.002], [3.51, 1.493, 8.355], [5.62, 2.829, 5.715], [5.017, 1.381, 7.821], [7.646, 8.299, 12.465], [6.537, 4.025, 11.567], [8.871, 6.285, 6.057], [3.683, 5.334, 11.415], [0.78, 10.495, 10.746], [7.275, 6.494, 6.398], [7.497, 7.137, 13.564], [10.5, 7.697, 12.374], [2.263, 4.556, 7.653], [8.531, 4.134, 7.982], [7.881, 0.097, 10.469], [10.399, 9.663, 6.919], [6.222, 5.468, 5.643], [3.064, 0.186, 9.164], [1.512, 8.217, 12.758], [7.186, 9.444, 6.979], [0.652, 0.764, 16.155], [3.971, 10.206, 23.599], [3.731, 8.778, 18.603], [0.352, 0.195, 18.095], [9.208, 2.56, 21.597], [7.468, 7.766, 23.553], [7.474, 10.209, 23.601], [5.719, 3.807, 23.181], [8.828, 5.102, 14.242], [7.47, 1.149, 22.076], [3.455, 5.699, 15.519], [7.202, 3.949, 19.15], [3.969, 2.513, 23.548], [7.564, 0.125, 18.121], [3.974, 6.394, 22.075], [9.221, 0.03, 21.787], [10.405, 4.984, 15.585], [3.968, 4.957, 23.607], [7.571, 5.815, 15.728], [2.214, 2.553, 21.596], [0.474, 4.953, 23.611], [9.216, 7.807, 21.596], [5.723, 0.03, 21.784], [4.061, 1.592, 16.144], [5.663, 6.545, 17.615], [8.395, 3.185, 14.849], [0.412, 5.331, 18.107], [7.51, 1.441, 19.901], [0.67, 9.07, 19.313], [5.723, 9.058, 23.173], [5.716, 2.557, 21.593], [7.552, 5.544, 17.906], [7.469, 4.958, 23.611], [9.152, 2.86, 19.445], [5.98, 9.294, 17.517], [0.464, 2.511, 23.552], [9.218, 3.808, 23.186], [5.674, 2.608, 19.438], [5.722, 5.278, 21.791], [1.668, 3.828, 17.441], [7.471, 6.397, 22.081], [10.259, 6.56, 13.48], [4.144, 1.288, 19.932], [2.224, 9.055, 23.174], [0.474, 6.391, 22.079], [4.157, 0.151, 17.69], [2.09, 6.738, 17.673], [2.23, 7.802, 21.589], [7.463, 2.515, 23.554], [3.978, 7.764, 23.547], [9.222, 5.281, 21.799], [2.248, 7.687, 19.491], [3.97, 1.144, 22.074], [3.927, 7.482, 16.698], [9.215, 9.407, 17.712], [5.92, 1.396, 17.849], [0.276, 1.385, 19.833], [0.479, 7.762, 23.545], [9.263, 6.697, 17.844], [2.222, 5.275, 21.788], [9.222, 9.06, 23.179], [4.179, 3.535, 18.4], [7.443, 0.197, 15.906], [0.472, 10.202, 23.604], [9.264, 8.063, 19.375], [3.58, 3.604, 16.397], [7.579, 6.589, 19.754], [2.219, 0.027, 21.785], [0.47, 1.143, 22.078], [2.22, 3.807, 23.181], [3.888, 6.613, 20.034], [5.723, 7.806, 21.589], [7.595, 9.231, 19.625], [3.381, 9.424, 16.164], [2.215, 2.682, 19.373], [5.74, 7.916, 19.404], [2.315, 0.794, 18.166], [5.196, 7.682, 15.139], [1.589, 5.188, 14.321], [0.468, 6.578, 19.872], [10.185, 2.753, 16.039], [2.445, 0.676, 14.906], [6.647, 9.454, 13.14], [0.338, 4.008, 19.652], [2.16, 3.146, 14.953], [5.666, 5.7, 14.423], [9.216, 4.14, 17.726], [5.106, 0.976, 13.481], [9.198, 1.553, 17.844], [5.391, 3.828, 15.468], [7.067, 8.595, 15.594], [6.405, 1.905, 15.084]]}, "structure_after_r2SCAN": {"cell_angstrom": [10.5, 10.5, 29.0], "elements": "O O O O O O Si O O O O Si O Si O O O O O O Si Si O O O Si O O Si Si O O Si O O O Si Si O O O Si O Si O Si O O O O O Si Si Si O O Si Si O Si O Si O Si O O O Si O O O Si O O O Hf O O O Hf Hf Hf O O O Hf Hf O O O O O O O O O O O Hf O O Hf O Hf O Hf O O Hf Hf O O Hf O O Hf Hf Hf O O O O O Hf Hf Hf O O O O O O Hf O O O Hf Hf O O Hf Hf O O O O Dy Sm O O Dy O Dy Dy O O O Dy O O O O Sm Dy", "tags": "10001101011011010100010001101011110100110100101110011000110110110010001012112222121121221212222111111221211221212112211222212111121221121112221211111111111111111111", "positions_angstrom": [[10.475, 4.052, 12.762], [0.661, 9.747, 8.365], [6.392, 0.08, 6.1], [7.056, 6.276, 7.99], [1.131, 2.39, 11.038], [6.623, 4.438, 9.941], [3.548, 4.322, 8.612], [9.385, 1.394, 12.027], [1.014, 5.761, 5.742], [2.524, 8.571, 10.307], [6.874, 2.347, 11.488], [2.032, 4.522, 6.041], [3.837, 9.307, 12.664], [6.715, 9.522, 10.108], [0.21, 8.219, 6.247], [8.758, 2.299, 9.681], [8.786, 9.761, 7.09], [3.633, 5.41, 9.782], [6.623, 9.384, 8.514], [3.448, 2.837, 9.259], [7.683, 5.137, 8.921], [5.27, 10.119, 12.536], [4.848, 4.446, 7.642], [6.923, 8.059, 6.164], [3.56, 4.6, 5.389], [10.292, 6.076, 9.708], [4.956, 4.457, 11.935], [0.083, 6.417, 8.153], [1.734, 9.846, 9.605], [8.781, 2.547, 8.114], [7.121, 8.109, 10.827], [3.682, 6.808, 11.99], [2.891, 8.266, 11.865], [1.173, 0.756, 13.151], [0.452, 0.403, 5.987], [2.342, 4.6, 11.985], [10.4, 6.648, 6.543], [6.131, 1.59, 6.667], [0.561, 4.713, 10.106], [9.249, 8.688, 12.39], [1.228, 3.154, 5.592], [0.892, 3.905, 11.469], [7.602, 1.926, 7.227], [0.953, 1.858, 6.553], [0.198, 7.218, 10.768], [5.069, 4.354, 6.036], [8.717, 5.851, 9.933], [5.426, 10.134, 10.887], [7.319, 4.609, 12.684], [2.431, 1.623, 7.162], [10.278, 2.245, 7.607], [0.484, 1.094, 11.803], [8.196, 1.528, 10.969], [3.51, 1.493, 8.355], [5.62, 2.829, 5.715], [5.017, 1.381, 7.821], [7.672, 8.226, 12.366], [6.504, 3.947, 11.492], [8.871, 6.285, 6.057], [3.675, 5.305, 11.377], [0.748, 10.413, 10.726], [7.275, 6.494, 6.398], [7.538, 7.016, 13.392], [10.52, 7.661, 12.337], [2.263, 4.556, 7.653], [8.531, 4.134, 7.982], [7.895, 0.052, 10.437], [10.399, 9.663, 6.919], [6.222, 5.468, 5.643], [3.064, 0.186, 9.164], [1.515, 8.221, 12.727], [7.186, 9.444, 6.979], [0.723, 0.599, 15.921], [4.011, 9.979, 23.321], [3.707, 8.627, 18.314], [0.392, 0.019, 17.835], [9.248, 2.332, 21.32], [7.508, 7.539, 23.276], [7.514, 9.982, 23.324], [5.759, 3.58, 22.904], [8.873, 4.966, 14.092], [7.51, 0.922, 21.799], [3.528, 5.62, 15.277], [7.246, 3.794, 18.938], [4.009, 2.286, 23.271], [7.633, 0.013, 17.888], [4.014, 6.166, 21.798], [9.261, -0.198, 21.51], [10.455, 4.854, 15.451], [4.008, 4.729, 23.329], [7.627, 5.684, 15.529], [2.254, 2.326, 21.318], [0.514, 4.726, 23.333], [9.256, 7.58, 21.318], [5.763, -0.197, 21.506], [4.078, 1.522, 16.008], [5.763, 6.456, 17.302], [8.436, 3.058, 14.695], [0.429, 5.18, 17.81], [7.545, 1.274, 19.636], [0.703, 8.888, 19.042], [5.763, 8.831, 22.896], [5.756, 2.33, 21.316], [7.594, 5.38, 17.677], [7.509, 4.731, 23.333], [9.202, 2.7, 19.202], [5.977, 9.296, 17.332], [0.504, 2.284, 23.274], [9.258, 3.581, 22.908], [5.737, 2.473, 19.178], [5.762, 5.05, 21.514], [1.718, 3.692, 17.205], [7.511, 6.169, 21.804], [10.303, 6.487, 13.397], [4.276, 1.007, 19.572], [2.264, 8.828, 22.896], [0.514, 6.163, 21.801], [4.205, 0.074, 17.53], [2.076, 6.596, 17.367], [2.27, 7.575, 21.312], [7.503, 2.288, 23.276], [4.018, 7.537, 23.269], [9.262, 5.054, 21.521], [2.269, 7.491, 19.206], [4.01, 0.917, 21.796], [3.943, 7.428, 16.419], [9.235, 9.231, 17.427], [6.059, 1.388, 17.501], [0.309, 1.199, 19.581], [0.519, 7.534, 23.268], [9.275, 6.568, 17.551], [2.262, 5.048, 21.511], [9.262, 8.833, 22.901], [4.198, 3.39, 18.223], [7.58, 0.063, 15.716], [0.512, 9.975, 23.327], [9.316, 7.89, 19.119], [3.626, 3.513, 16.21], [7.648, 6.407, 19.499], [2.259, -0.2, 21.507], [0.51, 0.916, 21.801], [2.26, 3.58, 22.904], [3.903, 6.414, 19.746], [5.763, 7.579, 21.312], [7.696, 9.092, 19.38], [3.397, 9.33, 15.922], [2.218, 2.53, 19.114], [5.763, 7.806, 19.14], [2.326, 0.659, 17.935], [5.28, 7.614, 14.938], [1.638, 5.113, 14.203], [0.494, 6.387, 19.59], [10.255, 2.581, 15.801], [2.548, 0.562, 14.72], [6.676, 9.367, 13.047], [0.375, 3.827, 19.381], [2.229, 3.077, 14.742], [5.71, 5.6, 14.28], [9.231, 3.982, 17.49], [5.131, 0.905, 13.451], [9.279, 1.414, 17.587], [5.469, 3.761, 15.386], [7.288, 8.385, 15.513], [6.444, 1.79, 15.083]]}, "notes_on_the_results": {"known_limit": "Where our DFT code holds a lanthanide's 4f shell in the core, it uses pslibrary's PAW files with an added f projector. That projector was set by agreement with VASP, so a repeat in VASP isn't wholly independent. "}, "run_times": ["melt and quench of 2 cells with the learned potential PET-MAD, 64 runs (164 atoms): 2,102 to 5,793 s each on 4 vCPUs (AMD EPYC, Intel Xeon).", "r²SCAN relaxation in our DFT code, 128 runs (164 atoms): 162 to 1,256 s each on 16 vCPUs (AMD EPYC, Intel Xeon).", "HSE06 single point in our DFT code, 4 runs (164 atoms): 432 to 1,277 s each on 16 vCPUs (AMD EPYC, Intel Xeon)."]}